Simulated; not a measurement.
{"formula": "Cu6GaO8", "space_group": "Fm-3m", "property": "Bader charges", "method": {"name": "r²SCAN, with Bader's analysis of the density", "program": "our DFT code", "known_error": "In our tests on over 100 crystals, our DFT code's and VASP's mean charges of an element differed by 0.01 e in the median, and by about 0.3 e at most, in perchlorates, where our DFT code's match a calculation with all the electrons."}, "notes": ["Sites are numbered by element in the order of the structure's list, and are given only where an element's atoms differ by 0.05 e or more.", "A range is over the atoms of one site, which the magnetic order or its distortion makes unlike.", "A Bader charge is not an oxidation state: in a salt it's usually smaller, and in an alloy it also counts how the atoms share the space.", "Our own script averages the atoms' charges, and gives any maximum of the density on a bond between two like atoms of a non-metal or metalloid to those atoms.", "Electrons between the atoms, as in an electride, count as an atom's unless the density has a maximum there.", "The remaining notes are on the crystal's structure and ground state.", "Without a U, r²SCAN can turn an insulating oxide or halide with moments into a metal.", "r²SCAN can give a metal moments that are too large, or that the real one lacks, and can choose the wrong order."], "caution": "The crystal's structure or ground state is in some doubt; see the notes after the results.", "structure": {"cell": {"a": 9.011}, "sites": [["Cu", "24d", 0, 0.25, 0.25], ["Ga", "4a", 0, 0, 0], ["O", "32f", 0.1386, 0.1386, 0.1386]], "relaxed_in": "r²SCAN", "starting_structure": "a calculated one, made by putting other elements into a structure from the Materials Project or the Crystallography Open Database and relaxing it with the learned potential PET-OMat"}, "values": {"mean_charges_e": {"Cu": 1.13, "Ga": 1.97, "O": -1.09}, "charges_of_unlike_sites_e": {"Cu": {"from": 1.1, "to": 1.18}}, "mean_basin_volumes_Å3": {"Cu": 13.7, "Ga": 7.7, "O": 11.2}}, "ground_state": {"method": "r²SCAN", "program": "our DFT code", "energy_above_hull_meV_per_atom": 68, "magnetic_order": "ferrimagnetic", "kind_of_order_is_decided_in_this_method": false}, "notes_on_the_results": {"notes": ["The remaining notes are on the crystal's structure and ground state.", "The magnetic order is undecided, since most of the net moment is that of Cu spins, alone or in chains or layers, on which the other spins' couplings largely cancel, and no order was obtained that differs only in that these alternate.", "In its magnetic order, a distortion strains the crystal by up to 2.1% and shifts atoms by up to 0.08 Å, which is averaged out in the structure that is given."]}, "run_times": {"this_property": ["Our DFT code, r²SCAN single point with Bader charges (15 atoms, 8×8×8 k-mesh, spin-polarised): 95 s on 16 vCPUs (AMD EPYC)."]}}